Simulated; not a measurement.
{"formula": "LiCeOTe", "space_group": "P4/nmm", "property": "electric field gradients and quadrupole couplings", "method": {"name": "r²SCAN", "program": "dft", "known_error": "In our tests on 74 crystals, none a known magnet or with a U, 83 quadrupole couplings lay typically 10% from the measured ones, but small ones can be far off, and in four salts with nearly degenerate d orbitals Fe's Mössbauer splittings were mostly 1.6 to 3 times too large."}, "notes": ["The gradients are for atoms at rest. Vzz is the tensor's principal value of largest size. A coupling is the size of eQVzz/h, for the isotope's tabulated quadrupole moment Q (Stone, IAEA, INDC(NDS)-0833, 2021).", "Spin–orbit coupling is left out, which can move the gradients at and beside Ce and Te. In our tests it moved some heavy elements' by next to nothing, and Bi's in Bi₂Se₃ by over half.", "The gradients are those of the magnetic state, whose order, uneven filling of the orbitals or slight distortion can give a site a gradient or an asymmetry that the structure's symmetry forbids. Where it makes a site's atoms differ, the largest is given. An NQR line leaves out the hyperfine field of that order, which would split it.", "The remaining notes are on the crystal's structure and ground state.", "r²SCAN leaves the 4f electron of trivalent Ce at the Fermi level, which can make an insulator a metal. A partly filled 4f shell has several states in r²SCAN, and a calculation can end in one that is up to 0.1 eV per atom above the lowest.", "r²SCAN can choose the wrong magnetic order, or give one to a crystal that really has none."], "caution": "The crystal's structure or ground state is in some doubt; see the notes after the results.", "values": {"sites": {"Li": {"Vzz_1e21_V_per_m2": -0.043, "asymmetry": 0.05, "Vzz_axis": "along c", "isotope": "7Li", "quadrupole_coupling_size_MHz": 0.042, "highest_NQR_line_MHz": 0.021}, "Ce": {"Vzz_1e21_V_per_m2": null}, "O": {"Vzz_1e21_V_per_m2": -0.31, "asymmetry": 0.74, "isotope": "17O", "quadrupole_coupling_size_MHz": 0.191, "highest_NQR_line_MHz": 0.053}, "Te": {"Vzz_1e21_V_per_m2": 2.6, "asymmetry": 0.54}}}, "structure": {"origin_choice": 2, "cell": {"a": 4.196, "c": 9.62}, "sites": [["Li", "2a", 0.75, 0.25, 0], ["Ce", "2c", 0.25, 0.25, 0.3823], ["O", "2b", 0.75, 0.25, 0.5], ["Te", "2c", 0.25, 0.25, 0.8164]], "relaxed_in": "r²SCAN", "starting_structure": "a calculated one from the Open Quantum Materials Database"}, "ground_state": {"method": "r²SCAN", "program": "dft", "energy_above_hull_meV_per_atom": 10, "magnetic_order": "antiferromagnetic", "kind_of_order_is_decided_in_this_method": false}, "notes_on_the_results": {"notes": ["In 10²¹ V/m², Vzz comes out as +11.6 (asymmetry 0.34) at Ce. That isn't given as a value, since the f shell may be partly filled, and this calculation can't be relied on for which of its orbitals are filled.", "The remaining notes are on the crystal's structure and ground state.", "The magnetic order is undecided, since the states that were compared may fill their orbitals differently.", "In its magnetic order, a distortion shifts atoms by up to 0.02 Å, which is averaged out in the structure that is given.", "Beside the open 4f shell of trivalent Ce, the gap in r²SCAN usually opens at the 4f levels, and one of this size was typically a third of HSE06's in our tests."]}, "run_times": {"this_property": ["r²SCAN single point with electric field gradients (16 atoms, 120 k-points, spin-polarised): 11 min on 16 vCPUs (Intel Xeon)."]}}